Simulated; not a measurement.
{"formula": "PbMgS2", "space_group": "R-3m", "property": "refractive index and optical absorption", "method": {"name": "r²SCAN with spin–orbit coupling, by independent particles, with the shift that would give HSE06's gap without the coupling, and without excitons, local fields or phonons", "program": "dft", "known_error": "In our tests it missed 15 measured gaps of compounds of Tl, Pb or Bi by 0.4 eV on average, mostly too low, and eight refractive indices were 4% too high."}, "notes": ["Each transition is smeared by 0.1 eV, which limits how well an onset is placed.", "The remaining notes are on the crystal's structure and ground state.", "Without spin–orbit coupling, the gap in r²SCAN of a compound of Pb, Bi or Po can be far wider than the real one, as it is in PbTe and Bi₂Te₃.", "With spin–orbit coupling a gap in r²SCAN is usually too narrow, so it needn't be nearer the real one than the gap without."], "caution": "Some of these results are doubtful; see the notes after them.", "structure": {"cell": {"a": 3.925, "c": 19.831}, "sites": [["Pb", "3a", 0, 0, 0], ["Mg", "3b", 0, 0, 0.5], ["S", "6c", 0, 0, 0.2374]], "relaxed_in": "r²SCAN", "starting_structure": "a calculated one from the Alexandria database"}, "values": {"refractive_index_at_long_wavelengths": 2.96, "electronic_permittivity": 8.77, "refractive_index_at_589_nm": 3.39, "refractive_index_at_589_nm_by_polarisation": {"across c": 3.27, "along c": 3.62}, "birefringence_at_long_wavelengths": 0.253, "birefringence_at_589_nm": 0.352, "abbe_number": null, "onset_of_direct_absorption_at_1_per_μm_eV": 1.98, "onset_above_band_gap_eV": 0.84, "onset_of_direct_absorption_at_10_per_μm_eV": 2.73, "direct_absorption_at_589_nm_per_μm": 1.1, "efficiency_of_an_ideal_solar_cell_0.5_μm_thick_by_direct_absorption_percent": 12.7}, "ground_state": {"method": "r²SCAN", "program": "dft", "energy_above_hull_meV_per_atom": 67, "magnetic_order": "none"}, "notes_on_the_results": {"notes": ["Every transition is moved up by 0.14 eV, which without the coupling would make the least direct gap 2.04 eV, as in HSE06. The coupling narrows r²SCAN's least direct gap by 0.38 eV, to 1.52 eV, which the shift makes 1.66 eV. It narrows r²SCAN's band gap by 0.22 eV, and the same change turns the 1.37 eV in HSE06 into 1.15 eV.", "Direct absorption that is under 1 per μm, but can still matter in a thick piece, begins at the least direct gap of 1.66 eV.", "Some polarisation reaches 1 per μm at 1.75 eV, and at 2.22 eV all of them do, a spread of 0.46 eV. By axis, it is first reached at 2.22 eV across c and 1.75 eV along c.", "Up to 9 eV, the mean ε₂, smoothed by 0.1 eV, has peaks of 14 at 3.7 eV, 14 at 4.3 eV, 13 at 5.1 eV and 6.6 at 7.7 eV.", "Light of 589 nm lies above the direct gap, so the index there is the real part of a complex one, which we haven't tested and which can change fast with the wavelength. The mean index rises by 0.4919 from 656 to 486 nm, for an Abbe number of 4.9, which doesn't count, since the crystal absorbs at or near those wavelengths.", "Sunlight (AM1.5G) offers 42.6 mA/cm² above the band gap of 1.15 eV, of which a film 500 nm thick on a mirror, with no reflection at its front, absorbs 16.6 by direct transitions. With only the radiative loss of a perfect absorber with that gap, a film's efficiency would be 12.7%. With so indirect a gap a real film also absorbs with a phonon's help, as silicon does, and could be far more efficient.", "Without the coupling, by the same functional and shift, absorption would reach 1 per μm at 2.65 eV, which is 1.28 eV above its band gap of 1.37 eV; the spread between polarisations would be 0.83 eV; at 589 nm the absorption would be 0.33 per μm and the index 3.18; a film's efficiency would be 7.2%."]}, "run_times": {"this_property": ["r²SCAN single point (4 atoms, 108 k-points): 4 s on 4 vCPUs (Intel Xeon).", "HSE06 single point with band energies (4 atoms, 196 k-points, bands at 1 k-point): 7 s on 16 vCPUs (AMD EPYC).", "r²SCAN+SOC single point with band energies (4 atoms, 108 k-points, with a search for the band edges over many further k-points): 4 s on 16 vCPUs (Intel Xeon).", "r²SCAN+SOC single point with independent-particle optics (4 atoms, 256 k-points, 32,000-point k-mesh for the optics, 72 bands): 6.1 min on 16 vCPUs (Intel Xeon).", "r²SCAN single point with independent-particle optics (4 atoms, 256 k-points, 32,000-point k-mesh for the optics, 36 bands): 33 s on 16 vCPUs (Intel Xeon).", "r²SCAN single point with independent-particle optics (4 atoms, 196 k-points, 36 bands, k·p interpolation between the k-points): 19 s on 4 vCPUs (Intel Xeon).", "Together these used 1.8 vCPU-hours."]}}